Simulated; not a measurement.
{"formula": "NbW2Mo", "space_group": "F-43m", "property": "relaxed structure and formation energy", "method": {"name": "r²SCAN", "program": "dft", "known_error": "On alloys and other crystals with few anions or none in our tests, it missed measured formation enthalpies by 0.05 eV per atom and volumes by 1.5% on average. Its competing phases and elements may have used any of our builds. Put on one zero, their energies agreed within 0.13 meV per atom in nine of ten, but about one magnetic run in fifty ended in another state."}, "notes": ["A learned potential took the relaxation's first steps, and DFT finished it. No distortion of lower symmetry was looked for, except any that an order of spins or orbitals brings, so the crystal may be unstable against one.", "The values with spin–orbit coupling rest on a further run, with no atom moved. All the others leave it out.", "The hull is built from a list of measured and predicted phases of these elements, in the same method. Most of those were relaxed by a learned potential and then loosely by DFT, which in a few left the potential's cell as it was.", "In our tests the cohesive energies of 22 transition metals missed by 0.4 eV per atom on average, and a compound carries its elements' errors in proportion.", "The states at the Fermi level are averaged over about 0.1 eV.", "A label such as W1 counts that element's sites, in the structure's order.", "The formation energy is relative to bcc Nb, bcc W and bcc Mo.", "Our list of phases has no other structure of this formula, so none was compared."], "structure": {"cell": {"a": 6.382}, "sites": [["Nb", "4a", 0, 0, 0], ["W", "4b", 0.5, 0.5, 0.5], ["W", "4c", 0.25, 0.25, 0.25], ["Mo", "4d", 0.75, 0.75, 0.75]], "relaxed_in": "r²SCAN", "before_relaxation": {"source": "a calculated one from the Open Quantum Materials Database", "space_group": "F-43m", "cell": {"a": 6.411}, "sites": [["Nb", "4a", 0, 0, 0], ["W", "4b", 0.5, 0.5, 0.5], ["W", "4c", 0.25, 0.25, 0.25], ["Mo", "4d", 0.75, 0.75, 0.75]]}}, "values": {"formation_energy_eV_per_atom": -0.084, "energy_above_hull_meV_per_atom": 2, "cohesive_energy_eV_per_atom": 7.08, "band_gap_eV": 0.0, "states_at_fermi_level_per_eV_per_atom": 0.45, "unenhanced_sommerfeld_coefficient_mJ_per_K2_per_mol_of_atoms": 1.06, "density_g_per_cm3": 14.22, "volume_Å3_per_atom": 16.25, "magnetic_order": "none", "formation_energy_with_spin_orbit_eV_per_atom": -0.074, "band_gap_with_spin_orbit_eV": 0.0, "states_at_fermi_level_with_spin_orbit_per_eV_per_atom": 0.45, "dimensions_of_bonding": 3, "is_polar": false, "nearest_neighbours_Å": {"Nb–Mo": 2.76, "Nb–W": 2.76, "W–W": 2.76}, "neighbours": {"Nb": "10 W (4 at 2.76 and 6 at 3.19 Å) and 4 Mo at 2.76 Å", "W1": "4 W at 2.76 Å, 4 Mo at 2.76 Å and 6 Nb at 3.19 Å", "W2": "4 Nb at 2.76 Å, 4 W at 2.76 Å and 6 Mo at 3.19 Å", "Mo": "4 Nb at 2.76 Å and 10 W (4 at 2.76 and 6 at 3.19 Å)"}, "lowest_mixture_of_other_formulas": [{"formula": "NbW5", "space_group": "Cmmm", "share_of_atoms": 0.429, "formation_energy_eV_per_atom": -0.05, "structure_is_from": "Alexandria"}, {"formula": "Nb3W2Mo3", "space_group": "Immm", "share_of_atoms": 0.286, "formation_energy_eV_per_atom": -0.117, "structure_is_by_analogy": true}, {"formula": "NbWMo2", "space_group": "Fm-3m", "share_of_atoms": 0.286, "formation_energy_eV_per_atom": -0.107, "structure_is_from": "OQMD"}], "energy_above_that_mixture_meV_per_atom": 2}, "notes_on_the_results": {"notes": ["The relaxed crystal is itself among the listed phases, one from OQMD.", "No lower state came from starting with parallel or opposed spins."]}, "run_times": {"relaxation_and_ground_state": ["The learned potential PET-MAD, first guess at the structure, which DFT may not use (4 atoms): 11 s on 4 vCPUs (AMD EPYC).", "r²SCAN single point, 7 runs: from 5 s (4 atoms, 5×5×5 k-mesh, spin-polarised) to 17 s (8 atoms, 256 k-points, spin-polarised, light settings) on 4 vCPUs (AMD EPYC), summing to 67 s.", "r²SCAN relaxation, 2 runs (4 atoms): 7 s (8×8×8 k-mesh, 4 steps) and 21 s (15×15×15 k-mesh, 5 steps) on 4 vCPUs (AMD EPYC).", "r²SCAN single point with band energies (4 atoms, 9×9×9 k-mesh, bands at 132 k-points): 9 s on 4 vCPUs (AMD EPYC).", "r²SCAN single point with density of states (4 atoms, 13×13×13 k-mesh): 12 s on 4 vCPUs (AMD EPYC).", "r²SCAN+SOC single point with density of states (4 atoms, 13×13×13 k-mesh): 11 s on 16 vCPUs (AMD EPYC).", "Together these used 11 vCPU-minutes."]}}